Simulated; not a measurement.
{"formula": "KNaMoO2F4", "space_group": "P4/nmm", "property": "phonon spectrum", "method": {"name": "harmonic phonons by finite displacements in r²SCAN", "program": "Our DFT code for the forces and phonopy 4.13 for the interpolation, with our own scripts for the force constants and sums", "known_error": "In our tests of r²SCAN, 11 of 136 crystals with a measured structure had an imaginary mode, and in 7 crystals whose lowest mode was at 20i to 73i cm⁻¹, VASP's lay within 9 cm⁻¹ of it."}, "notes": ["The force constants are from frozen waves at 6 distinct wavevectors, on a superlattice that is at least 11 Å across.", "The LO–TO splitting is from Born charges and ε∞ found by perturbation theory in our DFT code with r²SCAN.", "The optical frequencies at Γ are without the shift of the longitudinal modes.", "The zone's boundary is listed only where a wave doubles the cell.", "The dispersion's lines are in the reciprocal axes of the conventional cell, and run from Γ up to the wave that doubles the primitive cell. A point with * is interpolated, which is least sure for the lowest branches, and can make a real mode imaginary. At ζ = 0 the longitudinal modes have their shift for that direction.", "A negative frequency is an imaginary one.", "The remaining notes are on the crystal's structure and ground state.", "The gap in r²SCAN is typically 20 to 30% too narrow, by our tests."], "caution": "Some of these results are doubtful; see the notes after them.", "structure": {"origin_choice": 2, "cell": {"a": 5.953, "c": 8.307}, "sites": [["K", "2a", 0.75, 0.25, 0], ["Na", "2c", 0.25, 0.25, 0.2755], ["Mo", "2c", 0.25, 0.25, 0.7593], ["O", "2c", 0.25, 0.25, 0.5489], ["O", "2c", 0.25, 0.25, 0.9789], ["F", "8j", 0.0206, 0.0206, 0.7673]], "relaxed_in": "r²SCAN", "starting_structure": "a calculated one from the Materials Project"}, "values": {"has_imaginary_modes": true, "most_imaginary_frequency_cm-1": -102, "most_imaginary_at": "Γ", "highest_frequency_cm-1": 956, "optical_frequencies_at_gamma_cm-1": [-102, -102, -70, -70, 40, 40, 47, 49, 91, 95, 95, 107, 107, 116, 116, 118, 120, 120, 148, 172, 172, 187, 187, 204, 209, 225, 225, 233, 238, 252, 252, 258, 266, 330, 334, 340, 340, 358, 358, 505, 506, 549, 549, 554, 554, 573, 601, 778, 796, 918, 926], "highest_longitudinal_frequency_at_gamma_cm-1": 956, "frequencies_at_zone_boundary_cm-1": {"M": [-100, -100, -66, -66, 51, 51, 53, 53, 67, 67, 83, 83, 98, 98, 99, 99, 107, 107, 124, 124, 140, 140, 170, 170, 177, 177, 207, 207, 237, 237, 245, 245, 245, 245, 281, 281, 330, 330, 340, 340, 367, 367, 534, 534, 555, 555, 571, 571, 584, 584, 781, 781, 918, 918], "Z": [-84, -84, -78, -78, 33, 33, 47, 49, 61, 61, 67, 79, 79, 89, 98, 98, 116, 116, 118, 120, 120, 163, 177, 177, 183, 183, 210, 225, 234, 237, 237, 237, 238, 238, 259, 265, 330, 334, 342, 342, 356, 356, 505, 506, 551, 551, 552, 552, 578, 592, 804, 832, 932, 952], "X": [-84, -84, -49, -49, 56, 56, 64, 64, 68, 68, 79, 79, 89, 89, 95, 95, 118, 118, 118, 118, 133, 133, 187, 187, 200, 200, 209, 209, 223, 223, 238, 238, 245, 245, 273, 273, 329, 329, 349, 349, 357, 357, 517, 517, 536, 536, 571, 571, 616, 616, 785, 785, 919, 919], "R": [-83, -83, -64, -64, 58, 58, 62, 62, 71, 71, 78, 78, 89, 89, 108, 108, 117, 117, 117, 117, 134, 134, 190, 190, 198, 198, 217, 217, 217, 217, 240, 240, 245, 245, 259, 259, 329, 329, 349, 349, 361, 361, 517, 517, 536, 536, 571, 571, 588, 588, 801, 801, 925, 925], "A": [-81, -81, -69, -69, 59, 59, 64, 64, 73, 73, 83, 83, 88, 88, 92, 92, 107, 107, 123, 123, 142, 142, 173, 173, 175, 175, 211, 211, 241, 241, 245, 245, 257, 257, 263, 263, 327, 327, 343, 343, 366, 366, 529, 529, 561, 561, 564, 564, 579, 579, 792, 792, 922, 922]}, "dispersion_cm-1": {"(ζ, 0, 0)": {"ζ = 0": [-102, -70, -70, -70, 0, 0, 0, 40, 40, 47, 49, 91, 95, 95, 107, 107, 116, 118, 120, 120, 129, 148, 172, 172, 187, 204, 209, 219, 225, 233, 238, 252, 252, 258, 266, 270, 330, 334, 340, 346, 358, 358, 505, 506, 549, 554, 554, 573, 601, 628, 778, 796, 918, 926], "ζ = 1/4*": [-97, -72, -62, -59, 28, 40, 51, 52, 55, 57, 61, 85, 93, 98, 101, 101, 116, 117, 118, 121, 130, 140, 175, 186, 190, 204, 209, 214, 219, 233, 238, 244, 244, 254, 271, 271, 330, 331, 343, 352, 355, 358, 510, 510, 544, 546, 561, 573, 606, 625, 780, 792, 918, 923], "ζ = 1/2": [-84, -84, -49, -49, 56, 56, 64, 64, 68, 68, 79, 79, 89, 89, 95, 95, 118, 118, 118, 118, 133, 133, 187, 187, 200, 200, 209, 209, 223, 223, 238, 238, 245, 245, 273, 273, 329, 329, 349, 349, 357, 357, 517, 517, 536, 536, 571, 571, 616, 616, 785, 785, 919, 919]}, "(ζ, ζ, 0)": {"ζ = 0": [-102, -70, -70, -70, 0, 0, 0, 40, 40, 47, 49, 91, 95, 95, 107, 107, 116, 118, 120, 120, 129, 148, 172, 172, 187, 204, 209, 219, 225, 233, 238, 252, 252, 258, 266, 270, 330, 334, 340, 346, 358, 358, 505, 506, 549, 554, 554, 573, 601, 628, 778, 796, 918, 926], "ζ = 1/4*": [-99, -70, -69, -62, 36, 40, 43, 67, 68, 69, 70, 82, 90, 92, 101, 102, 108, 114, 123, 124, 135, 139, 171, 185, 186, 199, 206, 208, 229, 232, 236, 237, 246, 255, 274, 276, 330, 330, 340, 349, 359, 362, 515, 515, 551, 552, 562, 574, 601, 610, 780, 789, 918, 922], "ζ = 1/2": [-100, -100, -66, -66, 51, 51, 53, 53, 67, 67, 83, 83, 98, 98, 99, 99, 107, 107, 124, 124, 140, 140, 170, 170, 177, 177, 207, 207, 237, 237, 245, 245, 245, 245, 281, 281, 330, 330, 340, 340, 367, 367, 534, 534, 555, 555, 571, 571, 584, 584, 781, 781, 918, 918]}, "(0, 0, ζ)": {"ζ = 0": [-102, -102, -70, -70, 0, 0, 0, 40, 40, 47, 49, 91, 95, 95, 107, 107, 116, 116, 118, 120, 120, 153, 172, 172, 187, 187, 204, 225, 225, 233, 238, 244, 252, 252, 258, 266, 332, 334, 340, 340, 358, 358, 505, 506, 549, 549, 554, 554, 573, 601, 796, 833, 926, 956], "ζ = 1/4*": [-95, -95, -72, -72, 20, 20, 43, 47, 49, 50, 50, 88, 88, 93, 104, 104, 116, 116, 118, 120, 120, 157, 174, 174, 185, 185, 205, 229, 229, 234, 236, 237, 247, 247, 258, 266, 331, 334, 341, 341, 357, 357, 505, 506, 550, 550, 553, 553, 575, 597, 800, 833, 929, 954], "ζ = 1/2": [-84, -84, -78, -78, 33, 33, 47, 49, 61, 61, 67, 79, 79, 89, 98, 98, 116, 116, 118, 120, 120, 163, 177, 177, 183, 183, 210, 225, 234, 237, 237, 237, 238, 238, 259, 265, 330, 334, 342, 342, 356, 356, 505, 506, 551, 551, 552, 552, 578, 592, 804, 832, 932, 952]}}, "density_of_states": {"bin_width_cm-1": 50, "percent_of_modes": [2, 18, 13, 7, 14, 5, 7, 4, 0, 0, 6, 8, 1, 0, 0, 3, 1, 0, 4, 0], "percent_imaginary": 7.4}, "mean_frequency_cm-1": null, "zero_point_energy_meV_per_atom": null, "vibrational_entropy_J_per_K_mol_atoms": null, "isochoric_heat_capacity_J_per_K_mol_atoms": null}, "measured": ["Measured on KNaMoO2F4 (alloy, P4/nmm): highest zone-centre phonon 969 cm⁻¹ (ATR infrared spectroscopy)."], "ground_state": {"method": "r²SCAN", "program": "our DFT code", "energy_above_hull_meV_per_atom": 158, "magnetic_order": "none"}, "notes_on_the_results": {"notes": ["There are imaginary modes at 6 of the 6 wavevectors that were calculated. The lowest calculated mode is 102i cm⁻¹ at Γ. It has 72% of its kinetic energy on O and 25% on F, and moves the atoms mostly perpendicular to c. O moves furthest. So the crystal would distort at 0 K, unless zero-point motion prevents it. Heat can make such a structure stable, which harmonic phonons can't show.", "The sums over the modes don't count as values, since they need every mode to be real. With every imaginary mode, which is 7.4% of all, taken as a real one of the same size, the sums over the zone give a mean frequency of 278 cm⁻¹, a zero-point energy of 51.7 meV per atom, and at 298 K an entropy of 28.7 and a heat capacity of 20.7 J/(K·mol of atoms). The lowest gap in the spectrum runs from 163 to 170 cm⁻¹."]}, "run_times": {"this_property": ["Our DFT code, r²SCAN single point (18 atoms, 128 k-points): 20 s on 4 vCPUs (AMD EPYC).", "Our DFT code, r²SCAN single point, 47 runs: from 14 s (18 atoms, 128 k-points) to 41 s (36 atoms, 64 k-points) on 16 vCPUs (AMD EPYC), summing to 21 min.", "Our DFT code, r²SCAN DFPT permittivity and Born charges with their ground state (18 atoms, 64 k-points, further k-points of its own for the field's response): 15 s on 16 vCPUs (AMD EPYC).", "phonopy, phonon spectrum and thermal properties from given force constants (18 atoms): 3 s on 4 vCPUs (AMD EPYC).", "phonopy, phonon density of states from given force constants (18 atoms): 2 s on 4 vCPUs (AMD EPYC).", "phonopy, phonon dispersion from given force constants (18 atoms): 2 s on 4 vCPUs (AMD EPYC).", "Together these used 5.8 vCPU-hours."]}}